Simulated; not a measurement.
{"formula": "Ba2RuN3", "space_group": "Cmce", "property": "magnetic ground state among collinear orders", "method": {"name": "r²SCAN", "program": "dft", "known_error": "On metals with no moment on V to Ni or in an f shell in our tests, it told rightly whether a magnet has a net moment or is an antiferromagnet in 4 of 7, gave moments to 7 of 18 that have no magnetic order, and made weak magnets' moments several times too large. Its competing phases and elements may have used any of our builds. Put on one zero, their energies agreed within 0.13 meV per atom in nine of ten, but about one magnetic run in fifty ended in another state."}, "notes": ["The moments are spins alone, and a site's is that within a sphere whose radius is about 0.4 of its atom's shortest bond.", "A label such as N2 counts that element's sites, in the structure's order."], "caution": "Some of these results are doubtful; see the notes after them.", "values": {"magnetic_order": "ferromagnetic", "kind_of_order_is_decided_in_this_method": true, "net_moment_μB_per_formula_unit": 0.75, "magnetisation_T": 0.077, "site_moments_μB": {"Ru": 0.29, "N2": 0.13, "N3": 0.06}, "spin_polarisation_at_fermi_level_percent": -30, "list_of_orders": [{"order": "parallel spins", "energy_meV_per_magnetic_atom": 0}, {"order": "spins opposed in none of the Ru–Ru pairs at 3.72 Å, all at 5.20 Å and none at 6.29 Å", "energy_meV_per_magnetic_atom": 6.0}, {"order": "spins opposed in none of the Ru–Ru pairs at 3.72 Å, none at 5.20 Å and all at 6.29 Å", "energy_meV_per_magnetic_atom": 6.8}, {"order": "spins opposed in half of the Ru–Ru pairs at 3.72 Å, half at 5.20 Å and none at 6.29 Å", "energy_meV_per_magnetic_atom": 12.6}, {"order": "spins opposed in all of the Ru–Ru pairs at 3.72 Å, none at 5.20 Å and all at 6.29 Å", "energy_meV_per_magnetic_atom": 15.0}]}, "structure": {"cell": {"a": 5.94, "b": 11.766, "c": 13.012}, "sites": [["Ba", "8f", 0, 0.0628, 0.139], ["Ba", "8f", 0, 0.1389, 0.5811], ["Ru", "8f", 0, 0.2421, 0.3359], ["N", "8e", 0.25, 0.2675, 0.25], ["N", "8f", 0, 0.0864, 0.3687], ["N", "8f", 0, 0.1609, 0.949]], "relaxed_in": "r²SCAN", "starting_structure": "a calculated one from the Materials Project"}, "ground_state": {"method": "r²SCAN", "program": "dft", "energy_above_hull_meV_per_atom": 72}, "notes_on_the_results": {"notes": ["By their coarse meshes of k-points, the list's energies can be several meV off.", "The polarisation is averaged over about 0.1 eV, and is negative since it favours the minority spin.", "The pairs that N bridges at over 140° are Ru–N–Ru at 3.72 Å (162°). DFT often gives a metal weak moments that the real one lacks, so this one's may not be real.", "This is the lowest state found from 13 collinear starts. The list's distances and energies, per Ru, are from rougher runs with fewer k-points, on the structure relaxed from parallel spins. With the two compared states relaxed and with the full k-points, the best other state lies 4.8 meV per Ru higher. The list leaves out further states, from +12.9 up."]}}